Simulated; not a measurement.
{"formula": "Y3Mg2Pt3", "space_group": "P6_3/mcm", "property": "optical response and colour of a metal", "method": {"name": "r²SCAN", "program": "dft", "known_error": "In our tests on 21 metals, its reflectance near 633 nm missed the measured one by 4 percentage points in the median, but by 19 to 28 in copper, TiN and AuAl₂, and in an earlier test by 38 in VN."}, "notes": ["The spectrum is that of independent particles, without local fields or spin–orbit coupling. The free electrons' damping isn't calculated, but taken as 0.1 eV. The transitions between bands are smeared by 0.1 eV, and their lifetimes, which would smooth peaks and dips, are left out.", "A reflectance is a flat surface's at normal incidence, and the colour is that of its mirror reflection in daylight. They and ε are means over polarisations. The film is free-standing and has that mean ε, and the sunlight is AM1.5G. The sphere is far smaller than the wavelength, and a value for a range is a mean over photon energy. The dip is the lowest clear local minimum from 390 to 750 nm, and its place is only rough.", "The lowest plasmon is taken as the first energy at which ε₁ rises through zero with an ε₂ under 2, or under 5 if that zero is sharp. The strongest peak of energy loss can lie far higher. Over 8 eV ε₁ often grazes zero, so the plasmon can be many eV wide, and another zero could have counted. Its energy hasn't been tested against measurement."], "values": {"unscreened_plasma_energy_of_free_electrons_eV": 2.83, "least_unscreened_plasma_energy_over_polarisations_eV": 2.58, "polarisation_of_plasmon_and_onset": "across c", "lowest_plasmon_eV": 12.37, "interband_onset_eV": null, "reflectance_percent": {"450 nm": 37, "550 nm": 59, "633 nm": 60, "650 nm": 61}, "permittivity_at_633_nm": {"ε1": -7.0, "ε2": 16}, "dip_in_reflectance": {"wavelength_nm": 440, "reflectance_percent": 36}, "interband_ε2": {"0.5 eV": 74, "0.75 eV": 53, "1 eV": 44, "1.25 eV": 36, "1.5 eV": 26, "2 eV": 15, "3 eV": 10, "5 eV": 7.3}, "plasmonic_quality_−ε1/ε2_at_633_nm": 0.45, "colour_CIELAB": {"L*": 80, "a*": -4, "b*": 19, "C*": 19}, "sunlight_absorbed_by_an_opaque_piece_percent": 39, "daylight_through_a_10_nm_film_percent": 34, "width_of_hyperbolic_range_eV": 0.0, "absorption_of_a_small_sphere_in_water_um2_per_um3": {"400 to 700 nm": 23, "700 to 1350 nm": 4.5}, "mean_interband_ε2_from_800_to_2500_nm": 44}, "structure": {"cell": {"a": 8.347, "c": 5.759}, "sites": [["Y", "6g", 0.274, 0, 0.25], ["Mg", "4d", "1/3", "2/3", 0], ["Pt", "6g", 0.6132, 0, 0.25]], "relaxed_in": "r²SCAN", "starting_structure": "a calculated one from the Alexandria database"}, "ground_state": {"method": "r²SCAN", "program": "dft", "energy_above_hull_meV_per_atom": 39, "magnetic_order": "none"}, "notes_on_the_results": {"notes": ["The free electrons' plasma energy is 2.83 eV (2.9 across c and 2.6 along c). The plasmon is given for light polarised across c, where the crystal conducts best. That polarisation's ε₁ first rises through zero at 2.72 eV, but with an ε₂ of 6.5 that is too damped to count as a plasmon. The lowest zero that is sharp, or has little loss, is the plasmon at 12.37 eV.", "Up to 8 eV, the mean ε₂ of the transitions between bands has a local peak of 11 at 3.2 eV. For light polarised across c, the ε₂ of the transitions between bands is already over 1 at 0.3 eV, the lowest energy that is looked at, so no onset is given. A clear window, in which it stays under 1 just above the plasmon, is looked for only where the plasmon lies under 5 eV.", "At 633 nm, depending on the polarisation, it reflects 59% across c and 62% along c, a contrast of 3 points.", "Between 0.5 and 5 eV, a small sphere of it in water absorbs with its most prominent peak at 2.57 eV, where its cross-section for each volume is 35 μm² per μm³ and ε is −2.1 + 6.6i for the polarisation that absorbs most. By 5 eV that cross-section has risen further, to 63. The sphere's plasmon needs ε₁ near −3.5 and a small ε₂.", "From 2.72 eV to 3.69 eV, ε₁ is negative for one polarisation and positive for another, and that is the widest of several such stretches. But to count as hyperbolic it has to be larger in size than ε₂ in both, and no such range is 0.05 eV wide. Within that stretch it comes nearest at 3.13 eV, where ε is 0.99 + 10i across c and −1.3 + 12i along c."]}, "run_times": {"this_property": ["r²SCAN single point with independent-particle optics (16 atoms, 216 k-points, 267 bands, k·p interpolation between the k-points): 5.0 min on 4 vCPUs (Intel Xeon)."]}}